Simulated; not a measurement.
{"material": "amorphous SiO₂/largely crystalline HfO₂ with an oxide layer of 50% B and 50% Mg", "family": "dipole layers between amorphous silica and largely crystalline hafnia", "design": {"dopant": "Mg", "codopant": "B", "share": 50}, "added_cations_1e14_per_cm2": {"B": 3.63, "Mg": 3.63}, "method": "Learned potentials made this structure. NEP89 quenched the two films, and PET-MAD relaxed them, and then, with every mass set to 25 u, melted the middle of the stack at 5000 K, held it at 3200 K for 4.5 ps, cooled it to 1400 K in 9 ps and then to 100 K, and relaxed it. r²SCAN at 500 eV (PAW, Γ point, dipole correction) then relaxed it for up to 12 steps, towards 0.12 eV/Å. Atoms tagged 0 stayed where the potentials put them, and those tagged 2 moved as one body. The undoped stacks' and crystalline oxides' values were calculated beforehand in the DFT code, with the same PAW files. A threshold shift is the vacuum step of a blank, which is the same stack with a layer of HfO₂, less this stack's.", "check_against_measurements": "This method missed its check: for six elements, differences between mean shifts were 0.32 V off, where 0.25 was allowed and predicting no change gives 0.44. That supports a large change's direction, and not its size. The other quantities are unchecked.", "limits": "There is no silicon channel, gate metal or fixed charge, and the layer was put at the interface by hand. The potentials have no explicit long-range electrostatics. PET-MAD's energies favour large dipoles more than r²SCAN's do, so it probably exaggerates differences between layers. The slab's free faces can set its gap. The melt's height is fixed by an assumed volume for each oxide, which the added thickness mostly repeats.", "note": "This is one small glass. Its step scatters from glass to glass by 0.6 to 1.2 V, depending on the layer, so only the mean of many is a prediction. A state's shares are as the DFT code divides it among the atoms, and another division would give other shares.", "zero_of_the_shifts": "The blank only adds HfO₂ to HfO₂, which should shift nothing, yet its vacuum step lies 0.26 ± 0.05 V from that of the stack with no layer, for an unknown cause. So the zero of these shifts is unsure by about that much, and those from the blank were mostly more negative than the measured ones. This layer's mean shift is negative from the blank and positive from the stack with no layer, so the calculation doesn't show which way it moves a threshold.", "threshold_shift_of_all_cells_V": {"mean": -0.23, "standard_error": 0.079, "cells": 127, "mean_from_the_stack_with_no_layer": 0.039}, "r2SCAN": {"vacuum_step_hafnia_less_silica_eV": -3.442, "slab_gap_eV": 1.964, "highest_filled_state_shares": {"O": 0.95, "Si": 0.05, "Hf": 0.0, "Mg": 0.0, "B": 0.0}, "lowest_empty_state_shares": {"O": 0.4, "Si": 0.0, "Hf": 0.59, "Mg": 0.0, "B": 0.0}, "threshold_shift_V": 1.893, "largest_force_left_eV_per_angstrom": 0.113, "dopants": {"B": {"effective_coordination_number": 2.94, "oxygen_bond_angstrom": 1.366, "share_of_its_oxygens_on_Si": 0.27, "share_of_its_oxygens_on_Hf": 0.55}, "Mg": {"effective_coordination_number": 4.85, "oxygen_bond_angstrom": 2.109, "share_of_its_oxygens_on_Si": 0.28, "share_of_its_oxygens_on_Hf": 0.83}}, "Si_O_Si_bridges": 45, "oxygens_on_one_Si": 7, "O_O_bonds": 0}, "structure_from_the_learned_potentials": {"cell_angstrom": [10.5, 10.5, 29.0], "elements": "O O Si O O O O O O O Si O O O Si Si O O Si Si O O Si Si O O Si O Si Si O Si Si Si Si Si O Si Si O Si O Si O O O O O Si O O O O O O Si O O O O O O O Si O O Si O O O O O Hf O O Hf O O O O O Hf Hf Hf O Hf O O O O Hf O O O Hf O O Hf Hf O O O O O O O Hf O O O Hf Hf Hf O O O O O O O O Hf O O O Hf Hf Hf O Hf O Hf O O Hf O O O O Hf Hf Hf O O Mg O Mg O O O Mg B B B B O O O Mg O O O", "tags": "010111010010110100001001011111000111000000000101000011110111110111111000211212212211112222212211112211211212211121122121221121121222211211221221111111111111111111", "positions_angstrom": [[8.918, 8.432, 8.678], [3.294, 0.521, 12.575], [9.775, 1.052, 7.445], [8.093, 0.234, 10.976], [9.227, 10.096, 13.326], [5.565, 0.805, 11.325], [4.837, 8.443, 8.276], [6.936, 8.837, 13.382], [6.283, 1.078, 8.892], [0.777, 1.049, 6.857], [6.16, 8.206, 12.102], [5.702, 6.305, 5.848], [0.316, 0.163, 11.28], [4.704, 6.676, 10.236], [7.134, 6.383, 6.72], [10.347, 4.005, 15.399], [3.78, 4.45, 5.593], [2.109, 9.531, 5.732], [1.842, 8.138, 6.574], [5.511, 2.351, 8.247], [8.815, 5.727, 19.896], [2.535, 3.349, 7.547], [4.111, 5.93, 6.244], [7.917, 4.459, 10.678], [6.579, 3.515, 8.024], [5.414, 9.639, 15.995], [0.415, 1.445, 10.278], [3.828, 5.134, 12.146], [8.016, 9.608, 14.253], [9.38, 10.011, 11.66], [4.159, 5.885, 7.868], [8.142, 3.76, 7.746], [2.794, 3.078, 9.116], [10.266, 3.784, 12.387], [2.537, 4.294, 11.652], [8.414, 7.74, 10.135], [8.94, 2.442, 7.145], [2.239, 0.499, 6.431], [9.228, 8.556, 7.088], [8.087, 7.658, 6.318], [5.133, 6.892, 8.711], [8.111, 5.044, 6.721], [3.501, 2.99, 6.282], [4.367, 2.756, 9.315], [4.866, 2.257, 6.772], [10.476, 2.646, 11.26], [2.849, 6.98, 5.925], [6.298, 4.761, 10.915], [3.508, 9.333, 8.606], [3.264, 0.193, 7.712], [6.653, 6.576, 8.262], [2.259, 8.384, 8.143], [9.41, 8.461, 11.229], [8.37, 6.181, 10.376], [1.122, 4.729, 12.315], [4.27, 10.349, 11.47], [0.204, 7.961, 6.63], [2.427, 4.362, 10.032], [7.448, 2.704, 10.814], [5.875, 6.689, 12.586], [4.741, 8.947, 12.1], [10.247, 3.257, 13.961], [8.663, 4.085, 9.257], [6.901, 1.261, 10.482], [3.506, 9.911, 10.107], [6.923, 8.31, 10.673], [5.179, 5.728, 11.474], [1.826, 1.844, 9.593], [8.854, 4.451, 12.062], [9.102, 10.183, 6.836], [2.8, 1.732, 5.5], [9.939, 0.973, 9.065], [10.37, 8.023, 23.074], [7.291, 0.377, 15.051], [6.966, 8.736, 17.899], [6.869, 2.775, 23.076], [1.594, 5.869, 19.829], [1.622, 4.069, 23.448], [3.37, 1.3, 21.686], [5.083, 5.896, 19.835], [10.368, 9.275, 21.49], [3.37, 2.774, 23.074], [6.829, 2.022, 19.494], [10.375, 7.225, 19.47], [1.517, 3.063, 19.175], [8.531, 4.706, 18.134], [8.62, 1.63, 23.5], [3.37, 6.551, 21.688], [6.871, 6.55, 21.688], [8.618, 9.318, 23.448], [8.62, 5.438, 21.975], [8.622, 8.296, 19.715], [10.371, 6.553, 21.684], [1.619, 1.628, 23.498], [1.514, 10.19, 17.931], [6.775, 3.545, 17.739], [5.209, 0.675, 19.837], [10.424, 1.992, 19.656], [3.37, 8.024, 23.075], [5.119, 1.628, 23.5], [1.264, 3.704, 16.223], [8.525, 0.597, 19.987], [10.369, 1.301, 21.687], [3.584, 3.511, 17.647], [1.134, 8.231, 15.324], [5.12, 6.878, 23.5], [2.844, 2.131, 16.14], [6.869, 9.274, 21.491], [10.369, 4.025, 21.494], [10.131, 5.617, 15.167], [6.721, 7.475, 19.503], [8.586, 9.899, 18.366], [6.871, 8.023, 23.075], [5.171, 6.134, 16.405], [2.711, 8.823, 17.016], [5.116, 4.069, 23.448], [8.616, 4.07, 23.45], [1.652, 0.629, 19.87], [6.87, 1.301, 21.688], [1.518, 0.759, 16.258], [8.622, 6.878, 23.5], [5.12, 0.188, 21.975], [10.193, 8.683, 17.703], [8.747, 3.078, 19.309], [3.369, 4.024, 21.49], [3.403, 2.099, 19.474], [5.183, 4.73, 18.155], [1.618, 0.188, 21.973], [5.129, 3.182, 19.604], [5.119, 5.438, 21.976], [5.119, 9.318, 23.448], [8.618, 0.189, 21.975], [6.869, 4.023, 21.492], [3.191, 7.096, 15.522], [3.22, 7.311, 19.592], [1.618, 9.319, 23.446], [3.405, 0.84, 17.925], [7.028, 6.075, 18.056], [3.37, 9.273, 21.491], [10.37, 2.774, 23.076], [10.051, 7.388, 16.015], [1.619, 5.439, 21.976], [1.618, 6.878, 23.5], [7.194, 0.906, 17.861], [7.327, 2.215, 16.303], [3.084, 2.202, 14.242], [5.13, 10.058, 18.04], [3.272, 6.163, 17.768], [2.851, 2.737, 11.972], [1.606, 8.415, 19.381], [1.798, 4.659, 18.01], [2.353, 8.118, 15.925], [3.872, 6.488, 16.51], [3.082, 1.823, 12.939], [5.905, 0.328, 15.584], [5.394, 1.557, 15.83], [10.187, 6.064, 17.738], [8.393, 8.443, 15.408], [6.35, 7.889, 16.172], [4.868, 8.365, 19.204], [9.057, 3.565, 16.376], [10.193, 0.75, 18.112]]}, "structure_after_r2SCAN": {"cell_angstrom": [10.5, 10.5, 29.0], "elements": "O O Si O O O O O O O Si O O O Si Si O O Si Si O O Si Si O O Si O Si Si O Si Si Si Si Si O Si Si O Si O Si O O O O O Si O O O O O O Si O O O O O O O Si O O Si O O O O O Hf O O Hf O O O O O Hf Hf Hf O Hf O O O O Hf O O O Hf O O Hf Hf O O O O O O O Hf O O O Hf Hf Hf O O O O O O O O Hf O O O Hf Hf Hf O Hf O Hf O O Hf O O O O Hf Hf Hf O O Mg O Mg O O O Mg B B B B O O O Mg O O O", "tags": "010111010010110100001001011111000111000000000101000011110111110111111000211212212211112222212211112211211212211121122121221121121222211211221221111111111111111111", "positions_angstrom": [[8.918, 8.432, 8.678], [3.353, 0.587, 12.501], [9.775, 1.052, 7.445], [8.153, 0.216, 10.901], [9.324, 10.112, 13.19], [5.644, 0.773, 11.33], [4.837, 8.443, 8.276], [7.052, 8.643, 13.555], [6.283, 1.078, 8.892], [0.777, 1.049, 6.857], [6.216, 8.169, 12.178], [5.702, 6.305, 5.848], [0.4, 0.18, 11.225], [4.754, 6.701, 10.256], [7.134, 6.383, 6.72], [10.637, 3.957, 15.216], [3.78, 4.45, 5.593], [2.109, 9.531, 5.732], [1.842, 8.138, 6.574], [5.511, 2.351, 8.247], [9.222, 5.65, 19.659], [2.535, 3.349, 7.547], [4.111, 5.93, 6.244], [7.923, 4.438, 10.678], [6.579, 3.515, 8.024], [5.576, 9.682, 15.822], [0.457, 1.458, 10.223], [3.826, 5.135, 12.117], [8.189, 9.622, 14.162], [9.464, 10.009, 11.532], [4.159, 5.885, 7.868], [8.142, 3.76, 7.746], [2.794, 3.078, 9.116], [10.312, 3.799, 12.287], [2.522, 4.352, 11.581], [8.454, 7.72, 10.132], [8.94, 2.442, 7.145], [2.239, 0.499, 6.431], [9.228, 8.556, 7.088], [8.087, 7.658, 6.318], [5.133, 6.892, 8.711], [8.111, 5.044, 6.721], [3.501, 2.99, 6.282], [4.367, 2.756, 9.315], [4.866, 2.257, 6.772], [10.494, 2.688, 11.149], [2.849, 6.98, 5.925], [6.313, 4.746, 10.953], [3.508, 9.333, 8.606], [3.264, 0.193, 7.712], [6.653, 6.576, 8.262], [2.259, 8.384, 8.143], [9.506, 8.444, 11.175], [8.38, 6.17, 10.398], [1.108, 4.817, 12.221], [4.345, 10.331, 11.471], [0.204, 7.961, 6.63], [2.419, 4.402, 9.97], [7.463, 2.688, 10.823], [5.862, 6.661, 12.633], [4.848, 8.998, 12.239], [10.438, 3.172, 13.818], [8.663, 4.085, 9.257], [6.943, 1.249, 10.45], [3.577, 9.843, 10.136], [6.998, 8.312, 10.78], [5.193, 5.725, 11.476], [1.869, 1.82, 9.558], [8.86, 4.424, 12.076], [9.102, 10.183, 6.836], [2.8, 1.732, 5.5], [9.939, 0.973, 9.065], [10.707, 7.987, 22.807], [7.419, 0.424, 14.855], [7.222, 8.677, 17.621], [7.206, 2.74, 22.809], [1.933, 5.794, 19.56], [1.959, 4.033, 23.181], [3.706, 1.264, 21.42], [5.383, 5.844, 19.595], [10.705, 9.239, 21.223], [3.707, 2.738, 22.807], [7.171, 1.946, 19.211], [10.71, 7.18, 19.205], [1.827, 2.995, 18.916], [8.871, 4.637, 17.927], [8.957, 1.594, 23.234], [3.706, 6.515, 21.422], [7.208, 6.514, 21.421], [8.955, 9.283, 23.181], [8.957, 5.402, 21.708], [8.933, 8.234, 19.407], [10.708, 6.517, 21.418], [1.956, 1.592, 23.232], [1.85, 10.151, 17.632], [7.106, 3.478, 17.508], [5.566, 0.606, 19.589], [10.747, 1.887, 19.363], [3.707, 7.988, 22.808], [5.456, 1.592, 23.233], [1.569, 3.691, 16.002], [8.863, 0.486, 19.696], [10.706, 1.266, 21.421], [3.908, 3.47, 17.442], [1.465, 8.072, 15.06], [5.457, 6.842, 23.233], [3.268, 2.101, 15.913], [7.206, 9.238, 21.225], [10.706, 3.989, 21.227], [10.352, 5.561, 14.957], [7.018, 7.451, 19.23], [8.904, 9.805, 18.033], [7.208, 7.987, 22.808], [5.557, 6.12, 16.188], [2.977, 8.698, 16.794], [5.452, 4.033, 23.182], [8.953, 4.034, 23.183], [1.955, 0.568, 19.618], [7.207, 1.265, 21.421], [1.94, 0.706, 15.976], [8.959, 6.842, 23.234], [5.456, 0.152, 21.708], [10.569, 8.621, 17.46], [9.07, 3.002, 19.103], [3.706, 3.988, 21.223], [3.722, 2.067, 19.231], [5.529, 4.678, 17.931], [1.955, 0.153, 21.706], [5.471, 3.115, 19.366], [5.456, 5.403, 21.709], [5.456, 9.282, 23.182], [8.955, 0.153, 21.708], [7.206, 3.987, 21.225], [3.595, 7.058, 15.253], [3.529, 7.237, 19.304], [1.955, 9.283, 23.179], [3.729, 0.768, 17.735], [7.353, 5.966, 17.914], [3.707, 9.237, 21.224], [10.707, 2.738, 22.809], [10.348, 7.342, 15.764], [1.956, 5.403, 21.709], [1.955, 6.842, 23.233], [7.536, 0.855, 17.572], [7.628, 2.196, 16.034], [3.477, 2.377, 14.051], [5.422, 9.989, 17.844], [3.614, 6.091, 17.486], [2.753, 2.775, 11.883], [1.932, 8.352, 19.179], [2.114, 4.605, 17.749], [2.683, 8.007, 15.669], [4.248, 6.438, 16.256], [3.206, 1.907, 12.805], [6.06, 0.37, 15.417], [5.548, 1.598, 15.688], [10.498, 6.035, 17.48], [8.734, 8.592, 15.359], [6.537, 7.947, 15.719], [5.163, 8.319, 18.982], [9.386, 3.497, 16.223], [10.517, 0.685, 17.8]]}, "run_times": ["melt and quench of 2 cells with the learned potential PET-MAD, 64 runs (162 atoms): 2,674 to 4,575 s each on 4 vCPUs (AMD EPYC, Intel Xeon).", "r²SCAN relaxation, 128 runs (162 atoms): 99 to 1,332 s each on 16 vCPUs (AMD EPYC, Intel Xeon).", "HSE06 single point, 4 runs (162 atoms): 365 to 832 s each on 16 vCPUs (AMD EPYC, Intel Xeon)."]}